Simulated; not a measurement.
{"formula": "CuCrO2", "space_group": "P6_3/mmc", "property": "surface energy and band edges", "of": {"face": "(1 0 -1 1)", "termination": "half a plane of Cr, with O at 0.64 Å beneath it as cut"}, "method": {"name": "r²SCAN+U (U = 1 eV on Cr) on a slab", "program": "dft", "known_error": "Magnets with a gap are untested, and on ten faces of other crystals ionisation energies were on average 0.8 eV too low in r²SCAN and 0.4 eV off in HSE06, and up to 1.7 and 1.1 too low. No slab in those tests had a U."}, "notes": ["The slab was started in the crystal's magnetic order, and no other was tried at the face.", "The band edges are the crystal's own, and leave out the face's states in the gap.", "The moments are sizes, for each element's outermost atoms, however deep those lie. Each is within a sphere whose radius is about 0.4 of its atom's shortest bond, so a change in that bond at the face changes the value by that alone.", "The cut leaves half of one plane on each side, and a face that ends in a whole plane can have very different values.", "The cut breaks 14.4 Cr–O (1.99 Å) bonds per nm², for the two new faces together.", "With a U, the d or f electrons at a face may have several states, and no other was sought.", "The slab is bare and stoichiometric. A learned potential (PET-OMat) chose its cut and starting positions, from which r²SCAN+U relaxed it, with its middle held. A reconstruction may have been missed.", "The remaining notes are on the crystal's structure and ground state.", "In our tests on oxides, the gap in r²SCAN with a U missed measured ones by 0.5 eV on average, and was about as often too wide as too narrow.", "r²SCAN+U can choose the wrong magnetic order, or give one to a crystal that really has none."], "caution": "The crystal's structure or ground state is in some doubt; see the notes after the results.", "structure": {"cell": {"a": 2.972, "c": 11.398}, "sites": [["Cu", "2c", "1/3", "2/3", 0.25], ["Cr", "2a", 0, 0, 0], ["O", "4f", "1/3", "2/3", 0.0888]], "relaxed_in": "r²SCAN+U (U = 1 eV on Cr)", "starting_structure": "a measured one from the Crystallography Open Database", "slab": {"atoms": 224, "thickness_A": 17.6, "surface_cell": {"a": 5.93, "b": 23.37, "gamma": 90.0}}}, "values": {"surface_energy_J_per_m2": 1.56, "ionisation_energy_eV": 4.28, "electron_affinity_eV": 2.14, "gap_at_face_eV": 0.94, "filled_surface_states_above_valence_top_eV": 0.21, "empty_surface_states_below_conduction_bottom_eV": 0.99, "tensile_surface_stress_averaged_over_directions_N_per_m": 0.1, "outer_atoms_move_out_from_slab_middle_A": {"Cr": -0.35}, "moment_within_spheres_of_topmost_atoms_μB": {"Cr": 2.21}, "their_moment_within_spheres_in_the_crystal_μB": {"Cr": 2.44}}, "ground_state": {"method": "r²SCAN+U", "program": "dft", "energy_above_hull_meV_per_atom": 0, "magnetic_order": "antiferromagnetic"}, "notes_on_the_results": {"notes": ["HSE06 wasn't run on this slab, and so gives no band edges, but it gives the crystal a gap of 3.36 eV.", "Another cut of this face gives 1.59 J/m².", "The remaining notes are on the crystal's structure and ground state.", "In its magnetic order, a distortion strains the crystal by up to 0.3% and shifts atoms by up to 0.02 Å, which is averaged out in the structure that is given."]}, "run_times": {"this_property": ["The learned potential PET-OMat, first guess at the structure, which DFT may not use (32 atoms): 9 s on 4 vCPUs (Intel Xeon).", "The learned potential PET-OMat, screening and relaxations of candidate slabs, 5 runs: from 10 s (at most 96 atoms) to 4.5 min (at most 177 atoms, 4 faces) on 16 vCPUs, summing to 12 min.", "r²SCAN+U relaxation in a fixed cell, 10 runs (spin-polarised, cell with vacuum): from 71 s (64 atoms, 8 k-points, 4 steps) to 7.8 min (224 atoms, 4 k-points, 4 steps) on 16 vCPUs (AMD EPYC), summing to 33 min.", "r²SCAN+U single point, 16 runs (spin-polarised): from 22 s (32 atoms, 40 k-points) to 13 min (224 atoms, 10 k-points, cell with vacuum) on 16 vCPUs, summing to 50 min.", "r²SCAN+U single point with band energies, 5 runs (spin-polarised, cell with vacuum): from 2.7 min (96 atoms, 8 k-points, bands at 18 k-points) to 21 min (224 atoms, 10 k-points, bands at 14 k-points) on 16 vCPUs (AMD EPYC), summing to 50 min.", "r²SCAN+U single point with band energies (32 atoms, 24 k-points, bands at 1 k-point, spin-polarised): 44 s on 4 vCPUs (AMD EPYC).", "HSE06 single point with band energies (32 atoms, 24 k-points, bands at 5 k-points, spin-polarised): 1.9 min on 16 vCPUs (AMD EPYC).", "HSE06 single point, 3 runs (64 atoms, 6 k-points, spin-polarised, cell with vacuum): 6.3 to 7.5 min each on 16 vCPUs (AMD EPYC), summing to 21 min.", "Together these used 45 vCPU-hours.", "These runs were for 5 cuts of its faces together."]}}